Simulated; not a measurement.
{"reaction": "[Fe(OH)₃(H₂O)₃] + H⁺ + e⁻ ⇌ [Fe(OH)₂(H₂O)₄]", "what": "Reduction of Fe(III) with only water's ligands, at a net charge of 0, to Fe(II), with a proton for each electron", "about": "An equilibrium in water at 25 °C and infinite dilution, of the sort that decides what wet etches, cleans and polishes dissolve and keep in solution. A complex here has one central atom, and is given in its lowest form found, with whatever number of bound waters that has. Ions and ligands are crossed to fill series, so many of these species would really precipitate, polymerise or react further, or form too slowly to be seen, and none of that is considered.", "series": ["Reduction of M(III) with only water's ligands, at a net charge of 0, to M(II), with a proton for each electron", "Reduction of Fe(III) with only water's ligands, at a net charge of q, to Fe(II), with a proton for each electron"], "method": {"solvent": "There are two models of the water, both inside a continuum. The fuller one gives each solute 12 explicit outer waters, beyond any that are bound to its centre. The other has no outer waters. The continuum has no hydrogen bonds, and hydrates small or highly charged ions too weakly, so without outer waters a reaction that neutralises charge is often too favourable by many powers of ten.", "structures": "The learned potential OrbMol-v2, with a cheap continuum and corrections from DFT, searched the number of bound waters, the donors, the protons' places, the shape and the conformation. The lowest forms were then relaxed in B3LYP-D4 by PySCF, in C-PCM water with SMD's radii, with def2-SVP on H to F, def2-TZVP on heavier atoms (less the main groups' f functions), and diffuse functions on N, chalcogens and halogens. They were ranked by their free energy in ωB97M-V, the main method, less 8 kJ/mol for each bound water, which is our estimate of its gain from outer waters. The lowest was given outer waters, as were any close second and any likely form with one or two more bound waters, which may last only among outer ones. The lowest of those was then taken, by that method and the potential's vibrations, or by DFT's own where those were in doubt. It's used in every method. The model with no outer waters uses the form from which that cluster was begun, which needn't be its own lowest. Except under its clusters, a species is described below as it is with no outer waters.", "outer_waters": "The learned potential searched about 250 arrangements of the outer waters on that form, and B3LYP-D4 relaxed the whole of the likeliest cluster in which the solute keeps its protons and ligands. Its vibrations are from one-sided differences of DFT's forces, less the potential's estimate of their anharmonic error. A solute X has the chemical potential of X(H₂O)₁₂, less that of (H₂O)₁₂ at a twelfth of the liquid's concentration. One minimum so stands for the liquid's many arrangements. Bound waters may come off as it relaxes, which leaves more than 12 outer ones, and those further ones are subtracted at water's own chemical potential. The solute's conformation isn't searched again among the waters, so it may keep an inner hydrogen bond that they would really open. A free ligand, or an ion with only water's ligands, usually has the mean of two or three independent searches. Any CCSD(T) value with outer waters is ωB97M-V's, plus what CCSD(T) changes in the reaction without them, in which each proton is for this counted as H₃O⁺ less H₂O. There is none if a species has another form among the waters.", "free_energies": "All methods share the terms for nuclear motion: a rigid rotor with B3LYP-D4's unscaled harmonic vibrations, from differences of its forces, with Grimme's free-rotor entropy for modes under about 100 cm⁻¹. Small imaginary wavenumbers, which waters' nearly free turns often give, count as real. The terms include the spin's multiplicity and the symmetry number, which for a complex and its clusters is that of its donors on the nearest ideal polyhedron, halved if it's chiral and its ligand isn't. A linear complex has the whole molecule's, if that is larger. Other forms, conformers and orbital degeneracy aren't counted. Solutes are at 1 mol/L, and water is the pure liquid.", "energies": "Final energies are single points by PySCF, in the def2-TZVPD basis with density fitting, in SMD's continuum of water at 25 °C, with SMD18's radii for Br and I and at least 2 Å for each metal. Elements past Kr have def2's scalar-relativistic core potentials, and there is no other relativity, no spin–orbit coupling and no counterpoise correction. The second continuum is C-PCM, with 1.2 times the van der Waals radii (1.32 Å for H, and at least 2.4 Å for metals) and no surface tensions. The values in a vacuum are on the same structures. There most ions with two or more negative charges don't bind their last electrons, which only the basis holds in. Open shells are unrestricted. Several fillings of the centre's open shell were tried where its levels lie close.", "water": "With outer waters, a water molecule's chemical potential is the step from (H₂O)₁₂ to (H₂O)₁₃, by the means of about 16 searches of each. Without them, it's that of one molecule in the continuum, at 55.34 mol/L.", "electrons": "The electron is at the standard hydrogen electrode, with H₂ gas at 1 bar calculated in the same method.", "properties": "Charges, spins and Wiberg's bond orders are of ωB97M-V's orbitals in SMD, in intrinsic atomic orbitals that are built on the free atoms' Hartree–Fock orbitals. The frontier levels are that calculation's too, where the lowest empty one is often a diffuse state, and the dipole is about the centre of mass.", "tests": "Of 464 species that were searched again with twice the starts, 13 came out over 14 kJ/mol lower with outer waters, which is 2.5 powers of ten in a constant, and 13 as much higher. The largest fall was 25 kJ/mol. Of 925 searches of outer waters on ions that had several, 1 ended over 25 kJ/mol above their middle one, or the lower of two. Such a stray is left out, but wouldn't be noticed in a complex with a ligand, which nearly always has only one. In 189 reactions with no outer waters, ωB97M-V/def2-QZVPPD was 2.9 kJ/mol from the main method on average (4.2% of their free energies' mean size). In 189 reactions with no outer waters, ωB97M-V by Psi4 was 0.9 kJ/mol from the main method on average (1.3% of their free energies' mean size).", "runs": "The runs below include those on rival forms, whose warnings needn't apply to the forms that are used."}, "results": [{"model": "with 12 outer waters", "equation": "[Fe(OH)₃(H₂O)₃] + H⁺ + e⁻ ⇌ [Fe(OH)₂(H₂O)₄]", "known_error": "Against 76 potentials that were measured, or follow from measured constants, ωB97M-V's values with 12 outer waters were 0.20 V off on average (34% of their mean size), with a mean error of +0.12. The other methods' average misses were: PBE0-D3(BJ) 0.19, r²SCAN-D4 0.31, CCSD(T) 0.08 (on 12). Between like-charged cases that differ only in the ion or the ligand, the 104 changes were off by 35% of their measured mean size, and 96% of the 83 of 0.2 V or more had the right sign. Within one oxidation state, the 46 changes were off by 14% of their measured mean size, and 100% of the 35 of 0.2 V or more had the right sign. The check of ωB97M-V, whose marks were 0.3 V, 50% and 85%, was passed. For the 4 with this case's charges, the mean error was +0.08. For the 5 with this ion, the mean error was +0.23, with a standard deviation of 0.18. For the 47 with only water's ligands, the mean error was +0.14, with a standard deviation of 0.27.", "scatter": "Independent searches of one solute's outer waters scatter by about 6 kJ/mol, which here is a standard deviation of about 0.06 in the value.", "standard potential against the hydrogen electrode, in V": {"ωB97M-V": 0.74, "PBE0-D3(BJ)": 0.62, "r²SCAN-D4": 0.03}, "agreement": "The 3 methods agree in sign, and span 0.71, or 96% of ωB97M-V's value. They share the structures and the model of the water, whose errors aren't in that spread."}, {"model": "with no outer waters", "equation": "[Fe(OH)₃(H₂O)₃] + H⁺ + e⁻ ⇌ [Fe(OH)₂(H₂O)₃] + H₂O", "known_error": "Against 76 potentials that were measured, or follow from measured constants, ωB97M-V's values with no outer waters were 0.47 V off on average (83% of their mean size), with a mean error of +0.43. The other methods' average misses were: PBE0-D3(BJ) 0.36, r²SCAN-D4 0.27, LC-ωPBE-D3(BJ) 0.44, CCSD(T) 0.29 (on 12). Between like-charged cases that differ only in the ion or the ligand, the 104 changes were off by 29% of their measured mean size, and 99% of the 83 of 0.2 V or more had the right sign. Within one oxidation state, the 46 changes were off by 18% of their measured mean size, and 100% of the 35 of 0.2 V or more had the right sign. The check of ωB97M-V, whose marks were 0.3 V, 50% and 85%, was missed. For the 4 with this case's charges, the mean error was +0.25. For the 5 with this ion, the mean error was +0.36, with a standard deviation of 0.45. For the 47 with only water's ligands, the mean error was +0.43, with a standard deviation of 0.37.", "standard potential against the hydrogen electrode, in V": {"ωB97M-V": 0.8, "PBE0-D3(BJ)": 0.66, "r²SCAN-D4": 0.06, "LC-ωPBE-D3(BJ)": 0.95}, "agreement": "The 4 methods agree in sign, and span 0.89, or 111% of ωB97M-V's value. They share the structures and the model of the water, whose errors aren't in that spread.", "in_another_continuum": {"ωB97M-V in C-PCM": 0.8}}], "change_per_unit_of_pH_V": -0.059, "free_energy's_parts_kJ_per_mol, with H₂ as the reductant": {"ωB97M-V energy in a vacuum": -104.3, "ωB97M-V SMD solvation": 34.1, "B3LYP-D4 nuclear motion, with spin and symmetry": -6.6, "total with no outer waters": -76.9, "ωB97M-V change to the model with outer waters": 5.8, "total with 12 outer waters": -71.0}, "species": [{"species": "[Fe(OH)₃(H₂O)₃]", "spin": "sextet", "spins_tried": ["sextet"], "ωB97M-V_⟨S²⟩": 8.757, "coordination_number": 6, "shape": "distorted octahedral", "opposite_each_other": ["H₂O and OH", "H₂O and OH", "H₂O and OH"], "bonds_to_the_centre": [{"donor": "OH", "B3LYP-D4_lengths_Å": [1.91, 1.911, 1.911], "ωB97M-V_bond_orders": [0.49, 0.49, 0.49]}, {"donor": "H₂O", "B3LYP-D4_lengths_Å": [2.266, 2.269, 2.27], "ωB97M-V_bond_orders": [0.13, 0.13, 0.13]}], "ωB97M-V_charges_e": {"Fe": 1.85, "H₂O, on average": 0.08, "OH, on average": -0.69}, "ωB97M-V_spin_on_the_centre": 4.26, "most_positive_proton": {"on": "O", "ωB97M-V_charge_e": 0.428, "B3LYP-D4_bond_length_Å": 0.971}, "ωB97M-V_levels_eV": {"highest filled": -10.058, "lowest empty": 0.019}, "ωB97M-V_dipole_D": 18.65, "ωB97M-V_SMD_solvation_energy_kJ_per_mol": -260.9, "B3LYP-D4_zero_point_energy_kJ_per_mol": 287.7, "symmetry_number": 3, "searched": {"relaxations by the learned potential": 264, "constitutions ranked by DFT": 10, "forms that DFT began to relax": 8}, "other_forms": [{"form": "[Fe(OH)₃(H₂O)₂]", "spin": "sextet", "shape": "trigonal bipyramidal", "donors": {"H₂O": 2, "OH": 3}, "free_energy_above_it_with_no_outer_waters_kJ_per_mol": {"ωB97M-V": -10.3, "PBE0-D3(BJ)": -15.7, "r²SCAN-D4": -10.3, "LC-ωPBE-D3(BJ)": -18.0}}, {"form": "[Fe(OH)₃(H₂O)]", "spin": "sextet", "shape": "tetrahedral", "donors": {"OH": 3, "H₂O": 1}, "free_energy_above_it_with_no_outer_waters_kJ_per_mol": {"ωB97M-V": -15.1, "PBE0-D3(BJ)": -24.7, "r²SCAN-D4": -15.5, "LC-ωPBE-D3(BJ)": -29.6}}], "B3LYP-D4_harmonic_wavenumbers_cm⁻¹": "66 88 97 114 122 127 153 156 181 182 184 204 209 211 221 232 234 282 379 384 402 486 487 518 522 525 537 634 645 652 1568 1571 1572 3751 3752 3754 3800 3801 3803 3830 3831 3831", "B3LYP-D4_atoms_Å": "Fe 0.000 0.000 0.000; O 1.233 0.048 1.905; O 1.242 1.226 -0.776; O 0.815 -1.675 -0.426; O -1.419 0.054 -1.279; O -1.388 -1.106 1.414; O -0.972 1.742 1.075; H 1.596 -1.870 0.113; H -1.936 1.751 0.954; H -1.682 -0.601 2.190; H -2.159 -0.530 -1.055; H 1.679 0.900 2.038; H 0.974 2.152 -0.685; H 0.745 -0.116 2.728; H -0.834 1.770 2.035; H -0.975 -1.909 1.772", "forms_compared_with_outer_waters": {"about": "Each is from its own search, and as DFT left it. Their free energies are by ωB97M-V and the learned potential's vibrations, and are unsure by about 10 kJ/mol. ", "forms": [{"form": "[Fe(OH)₃(H₂O)₃]", "spin": "sextet", "shape": "octahedral", "donors": {"H₂O": 3, "OH": 3}, "free_energy_kJ_per_mol": 0}, {"form": "[Fe(OH)₃(H₂O)₂]", "spin": "sextet", "shape": "trigonal bipyramidal", "donors": {"H₂O": 2, "OH": 3}, "free_energy_kJ_per_mol": 0}]}, "its_clusters_with_outer_waters": [{"hydrogen_bonds_given_to_the_outer_waters": 9, "hydrogen_bonds_taken_from_them": 7, "ωB97M-V_charge_on_them_e": -0.11, "B3LYP-D4_bonds_to_the_centre_Å": {"OH": [1.952, 1.952, 1.958], "H₂O": [2.147, 2.205, 2.215]}, "ωB97M-V_chemical_potential_less_that_with_no_outer_waters_kJ_per_mol": -28.4}, {"hydrogen_bonds_given_to_the_outer_waters": 6, "hydrogen_bonds_taken_from_them": 6, "ωB97M-V_charge_on_them_e": -0.11, "B3LYP-D4_bonds_to_the_centre_Å": {"OH": [1.923, 1.951, 1.96], "H₂O": [2.173, 2.189, 2.246]}, "ωB97M-V_chemical_potential_less_that_with_no_outer_waters_kJ_per_mol": -33.5}], "the_first_cluster's_B3LYP-D4_atoms_Å": "Fe 0.000 0.000 0.000; O 1.060 -0.228 1.920; O 1.596 0.936 -0.622; O 0.524 -1.804 -0.527; O -1.172 0.372 -1.523; O -1.590 -1.047 1.132; O -0.777 1.836 0.796; H 1.435 -1.812 -0.880; H -1.744 1.947 0.965; H -2.025 -0.594 1.898; H -1.217 -0.408 -2.101; H 1.812 0.408 1.938; H 1.365 1.529 -1.361; H 0.530 -0.006 2.725; H -0.303 2.270 1.547; H -1.212 -1.897 1.470; O -3.765 0.747 -1.144; H -2.775 0.676 -1.306; H -4.007 -0.183 -0.952; O -3.584 -1.984 -0.541; H -4.147 -2.630 -0.090; H -2.919 -1.695 0.129; O 0.155 2.323 -2.822; H -0.417 1.633 -2.388; H -0.188 3.169 -2.500; O 0.561 2.920 2.919; H 0.258 2.213 3.537; H 0.247 3.759 3.289; O 3.213 -1.036 -1.462; H 2.695 -0.240 -1.158; H 3.882 -1.175 -0.776; O -3.480 2.047 1.174; H -3.720 1.604 0.313; H -3.911 2.914 1.178; O -1.386 -2.664 -2.279; H -2.200 -2.537 -1.751; H -0.656 -2.417 -1.655; O -2.858 0.304 3.120; H -3.612 -0.123 3.555; H -3.230 0.999 2.521; O 2.836 1.898 1.554; H 2.432 1.691 0.669; H 2.163 2.439 2.013; O -0.350 0.640 4.108; H -0.227 0.278 4.998; H -1.307 0.529 3.887; O -0.182 -3.342 1.505; H 0.201 -2.903 0.691; H -0.646 -4.127 1.179; O -5.020 1.644 -3.427; H -4.553 1.330 -2.615; H -4.454 2.346 -3.779"}, {"species": "[Fe(OH)₂(H₂O)₃]", "spin": "quintet", "spins_tried": ["quintet"], "ωB97M-V_⟨S²⟩": 6.007, "coordination_number": 5, "shape": "distorted trigonal bipyramidal", "opposite_each_other": ["H₂O and H₂O"], "bonds_to_the_centre": [{"donor": "OH", "B3LYP-D4_lengths_Å": [1.946, 1.947], "ωB97M-V_bond_orders": [0.36, 0.36]}, {"donor": "H₂O", "B3LYP-D4_lengths_Å": [2.182, 2.283, 2.299], "ωB97M-V_bond_orders": [0.14, 0.11, 0.11]}], "ωB97M-V_charges_e": {"Fe": 1.37, "H₂O, on average": 0.07, "OH, on average": -0.79}, "ωB97M-V_spin_on_the_centre": 3.75, "most_positive_proton": {"on": "O", "ωB97M-V_charge_e": 0.431, "B3LYP-D4_bond_length_Å": 0.971}, "ωB97M-V_levels_eV": {"highest filled": -8.006, "lowest empty": 0.57}, "ωB97M-V_dipole_D": 7.54, "ωB97M-V_SMD_solvation_energy_kJ_per_mol": -196.0, "B3LYP-D4_zero_point_energy_kJ_per_mol": 250.6, "symmetry_number": 2, "searched": {"relaxations by the learned potential": 264, "constitutions ranked by DFT": 8, "forms that DFT began to relax": 8}, "other_forms": [{"form": "[Fe(OH)₂(H₂O)₂]", "spin": "quintet", "shape": "tetrahedral", "donors": {"OH": 2, "H₂O": 2}, "free_energy_above_it_with_no_outer_waters_kJ_per_mol": {"ωB97M-V": -2.0, "PBE0-D3(BJ)": -7.1, "r²SCAN-D4": -3.5, "LC-ωPBE-D3(BJ)": -9.0}}, {"form": "[Fe(OH)₂(H₂O)]", "spin": "quintet", "shape": "trigonal planar", "donors": {"OH": 2, "H₂O": 1}, "free_energy_above_it_with_no_outer_waters_kJ_per_mol": {"ωB97M-V": 17.5, "PBE0-D3(BJ)": 8.6, "r²SCAN-D4": 8.8, "LC-ωPBE-D3(BJ)": 7.2}}], "B3LYP-D4_harmonic_wavenumbers_cm⁻¹": "68 80 82 92 98 120 121 138 147 155 199 208 223 232 270 313 337 346 433 451 456 486 491 590 602 1578 1579 1582 3757 3759 3763 3820 3820 3833 3835 3838", "B3LYP-D4_atoms_Å": "Fe 0.000 0.000 0.000; O -1.742 -0.998 0.857; O 0.688 0.295 2.173; O 1.365 -1.332 -0.394; O -0.391 1.895 -0.204; O -0.953 -0.453 -2.025; H -1.642 -1.400 1.735; H -2.173 -1.674 0.310; H 0.609 -0.509 2.711; H 1.615 0.565 2.269; H 2.005 -1.463 0.319; H -0.186 2.428 0.577; H -1.881 -0.175 -2.081; H -0.521 -0.017 -2.776", "forms_compared_with_outer_waters": {"about": "Each is from its own search, and as DFT left it. Their free energies are by ωB97M-V and the learned potential's vibrations, and are unsure by about 10 kJ/mol. ", "forms": [{"form": "[Fe(OH)₂(H₂O)₄]", "spin": "quintet", "shape": "octahedral", "donors": {"H₂O": 4, "OH": 2}, "free_energy_kJ_per_mol": 0}, {"form": "[Fe(OH)₂(H₂O)₃]", "spin": "quintet", "shape": "trigonal bipyramidal", "donors": {"H₂O": 3, "OH": 2}, "free_energy_kJ_per_mol": 2}, {"form": "[Fe(OH)₂(H₂O)₂]", "spin": "quintet", "shape": "tetrahedral", "donors": {"OH": 2, "H₂O": 2}, "free_energy_kJ_per_mol": 22}]}, "its_clusters_with_outer_waters": [{"its_form_in_this_cluster": {"form": "[Fe(OH)₂(H₂O)₄]", "spin": "quintet", "shape": "octahedral", "donors": {"H₂O": 4, "OH": 2}}, "hydrogen_bonds_given_to_the_outer_waters": 10, "hydrogen_bonds_taken_from_them": 6, "ωB97M-V_charge_on_them_e": -0.1, "B3LYP-D4_bonds_to_the_centre_Å": {"OH": [2.025, 2.041], "H₂O": [2.277, 2.286, 2.288, 2.307]}, "ωB97M-V_chemical_potential_less_that_with_no_outer_waters_kJ_per_mol": -29.1}, {"its_form_in_this_cluster": {"form": "[Fe(OH)₂(H₂O)₄]", "spin": "quintet", "shape": "octahedral", "donors": {"H₂O": 4, "OH": 2}}, "hydrogen_bonds_given_to_the_outer_waters": 9, "hydrogen_bonds_taken_from_them": 6, "ωB97M-V_charge_on_them_e": -0.1, "B3LYP-D4_bonds_to_the_centre_Å": {"OH": [2.029, 2.037], "H₂O": [2.254, 2.279, 2.305, 2.311]}, "ωB97M-V_chemical_potential_less_that_with_no_outer_waters_kJ_per_mol": -39.2}], "the_first_cluster's_B3LYP-D4_atoms_Å": "Fe 0.000 0.000 0.000; O -1.311 -0.137 -1.867; O 1.328 0.185 1.840; O -0.686 1.883 0.292; O 0.735 -1.866 -0.379; O -1.705 -0.912 1.222; O 1.780 0.832 -1.209; H -1.245 -1.065 -2.173; H -0.781 0.352 -2.540; H 1.214 -0.585 2.450; H 0.987 0.957 2.338; H -1.617 2.019 0.029; H 1.707 -1.856 -0.369; H -1.762 -0.501 2.124; H -1.449 -1.850 1.375; H 1.806 1.794 -1.019; H 1.439 0.792 -2.140; O -1.877 0.329 3.639; H -1.427 -0.175 4.334; H -1.287 1.104 3.459; O -0.216 -2.589 -2.677; H -0.467 -3.523 -2.651; H 0.221 -2.382 -1.780; O 0.964 3.458 -0.924; H 0.254 2.914 -0.432; H 1.188 4.206 -0.351; O -0.345 -3.290 1.457; H -0.477 -4.219 1.218; H 0.150 -2.838 0.684; O 0.750 3.656 -3.669; H 1.575 4.047 -3.994; H 0.836 3.659 -2.683; O 0.916 -1.443 -4.916; H 0.353 -1.670 -5.671; H 0.513 -1.917 -4.145; O 3.665 -1.038 -0.474; H 3.823 -0.896 0.471; H 3.074 -0.294 -0.739; O 0.514 0.920 -3.580; H 0.710 0.262 -4.284; H 0.642 1.841 -3.897; O -0.230 2.299 2.782; H -0.158 3.235 3.018; H -0.470 2.249 1.788; O 0.985 -2.021 3.462; H 0.352 -1.811 4.165; H 0.484 -2.594 2.831; O -3.450 2.219 -0.491; H -3.755 1.297 -0.309; H -3.929 2.771 0.145; O -4.079 -0.423 -0.025; H -3.248 -0.673 0.452; H -4.792 -0.565 0.615"}], "run_times": ["a search by a learned potential (OrbMol-v2, with a cheap continuum), with single points by B3LYP-D4 in C-PCM water in PySCF, 3 runs (3 to 17 atoms): 18 to 187 s each on 8 vCPUs (AMD EPYC).", "relaxation of the likeliest forms by B3LYP-D4 in C-PCM water, in PySCF, 4 runs (13 to 17 atoms): 207 to 1,208 s each on 8 vCPUs (AMD EPYC, Intel Xeon).", "a search by a learned potential (OrbMol-v2, with a cheap continuum), with single points and forces by B3LYP-D4 in C-PCM water in PySCF, 2 runs (16 to 17 atoms): 151 to 270 s each on 8 vCPUs (AMD EPYC, Intel Xeon).", "relaxation of the likeliest forms by B3LYP-D4 in C-PCM water, in PySCF (3 atoms): 17 s on 4 vCPUs (AMD EPYC).", "vibrations by B3LYP-D4 in C-PCM water, in PySCF, 5 runs (2 to 11 atoms): 5 to 251 s each on 4 vCPUs (AMD EPYC, Intel Xeon).", "def2-TZVPD single points in PySCF, in four functionals in SMD water, and in ωB97M-V also in C-PCM and a vacuum, 11 runs (2 to 16 atoms): 5 to 494 s each on 4 vCPUs (AMD EPYC, Intel Xeon).", "vibrations by B3LYP-D4 in C-PCM water, in PySCF, 3 runs (13 to 16 atoms): 156 to 237 s each on 16 vCPUs (AMD EPYC).", "a search of outer waters by a learned potential (OrbMol-v2, with a cheap continuum), 10 runs (47 to 53 atoms): 732 to 1,129 s each on 32 vCPUs (AMD EPYC).", "relaxation with outer waters by B3LYP-D4 in C-PCM water, in PySCF, 10 runs (47 to 53 atoms): 808 to 1,467 s each on 16 vCPUs (AMD EPYC, Intel Xeon).", "def2-TZVPD single points in PySCF, in three functionals in SMD water, 10 runs (47 to 53 atoms): 888 to 1,970 s each on 16 vCPUs (AMD EPYC, Intel Xeon).", "vibrations with outer waters by B3LYP-D4 in C-PCM water, in PySCF, 12 runs (52 to 53 atoms): 1,268 to 1,889 s each on 32 vCPUs (AMD EPYC, Intel Xeon).", "a search for forms with more bound waters by a learned potential (OrbMol-v2, with a cheap continuum), with single points by B3LYP-D4 in C-PCM water in PySCF (17 atoms): 53 s on 8 vCPUs (AMD EPYC).", "relaxation by B3LYP-D4 in C-PCM water, in PySCF (2 atoms): 17 s on 4 vCPUs (AMD EPYC)."]}